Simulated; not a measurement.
{"property": "binding of a point defect to a dislocation", "host": "Si", "host_structure": "diamond-cubic", "dislocation": "30° Shockley partial", "burgers_vector": "1/6⟨112⟩, 2.22 Å long", "line": "⟨110⟩", "glide_plane": "{111}", "form": "glide set, with its core atoms paired along the line", "defect": "Co in place of Si", "series": ["Substitutes for Si, and its vacancy, at the 30° Shockley partial in Si, by defect", "Co in place of Si at the dislocations of Si, by dislocation", "Substitutional Co at the 30° Shockley partial in diamond-cubic elements, by host"], "definition": "The defect's energy in the perfect crystal less that at its best place found at the core, each over the same cell without it, so that a positive value means attraction. The defect is defined by the atoms added and removed, and may take any shape. The main value has the Fermi level at the middle of each method's own gap, and on each side the charge that HSE06 makes stable there, among those found. The cores' own bands keep their filling.", "cell": "A periodic cell of 576 atoms, 15.4 Å long along the line, has two straight dislocations of opposite sign, joined by a ribbon of intrinsic stacking fault. Each lies 18 Å from the nearest other, and the cell was strained to cancel its mean stress, except along the line. One dislocation takes the defect.", "method": "Plane-wave PAW DFT in our DFT code, at 0 K, with no vibrations or spin–orbit coupling. Every run has a cutoff of 330 eV (the middle of its fade, and below the program's default for many elements) and Gaussian smearing of 0.01 eV. r²SCAN relaxed the structures, at its own lattice. The values in HSE06 and a dielectric-dependent r²SCAN hybrid (8.5% exact exchange, which is 1/ε∞ in r²SCAN) are single points on those. Each supercell's energy follows our DFT code's search for lower electronic states, magnetic ones included. The reference is a perfect supercell of 576 atoms with the same length along the line. Forces are under 0.02 eV/Å, at the k-point (¼, ¼, ¼). Charged cells have Kumagai and Oba's correction, with r²SCAN's static permittivity (a mean of 11.7), and the two cells are aligned by the potential at the atoms farthest from the cores. A charge counts only where our own test finds its carriers bound to the defect, and not spread through the cell or along a core. A carrier that only a hybrid's own relaxation would trap is missed.", "search": "At the core the learned potential PET-OMat made 79 relaxations, from unlike sites and from random leaps. At each charge of the main search another learned potential relaxed 59 starts. DFT relaxed 19 structures: the lowest of those and some sites picked for their strain or bonding, and at other charges its own lowest and some with a bond opened, and some for their likeness to the crystal's best. The perfect crystal was searched likewise, with 10 in DFT. At the charge −1 HSE06 prefers a state at the core whose place or spin is like the crystal's, and which lies 0.13 eV above r²SCAN's best in r²SCAN, so every method takes that one.", "known_errors": "This kind of calculation missed its small check against measurements. In Si, r²SCAN binds neutral O 44% and neutral B 90% more strongly than measured, and neutral Au 53% more weakly, though measurements average over sites. A weaker check of sites, mostly against images of nitride alloys, passed with 9 of 10: in eight cases in GaN, AlN and diamond (four from one experiment) r²SCAN puts the solute on the observed side of the core, as its size alone would, and in GaN it picks the dislocation that gathers more Al, but not the one that gathers more Mg. Binding energies in other hosts, and the charge levels, are unchecked. In 15 repeats, a cell with 1.8 times the atoms changed r²SCAN's binding by 0.025 eV (3%) on average, and by up to 0.08 eV (20%) for a charged dopant in GaAs. In 5, a longer line changed it by 0.016 eV (1%) on average. In 29 random cases, two searches from different seeds, one twice as wide and neither with exchanges of atoms, gave main values within 0.05 eV in 25. For a vacancy and an interstitial in SiC they differed by 0.6 and 0.7 eV (19 and 66%). In 6 cases the energy at some charge differed by over 0.1 eV, so the other charges and the levels are less sure. On 67 bindings in 14 semiconductors, r²SCAN in VASP differed by 0.024 eV (2%) on average, and at most by 0.18 eV (43%), for Cu in InP. That leaves out five in which VASP ended in another spin state, and those in which it gave no value. In 58 tests of r²SCAN, PBEsol and RPBE on small cells, these settings gave forces within 0.5% of those at 600 eV with the default cores.", "doubts": ["Some of these results are doubtful; see the notes after them."], "charge": {"at_the_core": -1, "in_the_perfect_crystal": -1}, "binding_energy_eV": {"r²SCAN": 0.72, "HSE06": 0.99, "dielectric-dependent r²SCAN hybrid": 0.85}, "agreement": "All find attraction. They span 0.27 eV, or 32% of their mean size.", "by_charge": {"+1": {"r²SCAN at the core": "5 Si at 2.21–2.58 Å, 0.0 μB, but not stable while the clean core is neutral, so the core itself may hold these carriers", "r²SCAN in the perfect crystal": "4 Si at 2.25 Å, 0.0 μB"}, "0": {"r²SCAN at the core": "5 Si at 2.21–2.59 Å, 1.0 μB", "r²SCAN in the perfect crystal": "4 Si at 2.25 Å, 1.0 μB", "binding_eV": {"r²SCAN": 0.57, "HSE06": 0.63}}, "−1": {"r²SCAN at the core": "4 Si at 2.28–2.30 Å, 2.0 μB", "r²SCAN in the perfect crystal": "4 Si at 2.25–2.26 Å, 2.0 μB", "binding_eV": {"r²SCAN": 0.72, "HSE06": 0.99}}, "−2": {"r²SCAN at the core": "4 Si at 2.22–2.29 Å, 1.0 μB, but not stable while the clean core is neutral, so the core itself may hold these carriers", "r²SCAN in the perfect crystal": "4 Si at 2.25 Å, 3.0 μB, and metastable, as freeing carriers to a band gains 0.07 eV"}}, "charge_levels": {"about": "Transitions between the charges that count, in eV above the perfect crystal's valence edge, so with no shallow, hydrogen-like ones. HSE06 has only the charges that r²SCAN makes stable, or nearly so, in or near its gap, at the core or in the crystal. The core's are given only within the window in which the clean core stays neutral, as judged by the clean array's bands and by opening a bond to trap two carriers.", "r²SCAN": {"crystal's_gap": 0.77, "in_the_perfect_crystal": {"+1/0": 0.19, "0/−1": 0.49}, "window": [0.14, 0.73], "at_the_core": {"0/−1": 0.34}, "binding_eV_with_the_Fermi_level_at_the_window's_ends": [0.52, 0.72]}, "HSE06": {"crystal's_gap": 1.15, "in_the_perfect_crystal": {"+1/0": 0.16, "0/−1": 0.53, "−1/−2": 0.93}, "window": [0.16, 1.11], "at_the_core": "none found", "binding_eV_with_the_Fermi_level_at_the_window's_ends": [0.62, 0.81]}}, "by_place": {"about": "r²SCAN's binding at each unlike place that it relaxed, with the charge 0 there and in the perfect crystal. It leaves out 1 where the defect didn't hold that charge or the other dislocation changed, which may be lower.", "columns": ["x from the core's middle (Å)", "y", "the clean site's volume (% over the crystal's)", "nearest atoms", "binding (eV)"], "rows": [[0.5, 0.6, 1.9, "5 Si at 2.21–2.59 Å", 0.57], [-1.8, -0.2, 8.3, "4 Si at 2.29–2.30 Å", 0.57], [-0.4, 0.9, 1.1, "5 Si at 2.25–2.62 Å", 0.44], [-0.8, 3.3, -5.0, "5 Si at 2.17–2.64 Å", 0.23], [-9.5, -8.9, 0.1, "4 Si at 2.24–2.26 Å", 0.03, "between the dislocations"]]}, "structures_in_r²SCAN": {"about": "Of the main states. Atoms are given in Å from the guest, with z along the line, and at the core y normal to {111}. The crystal's nearest neighbours are 2.36 Å apart. A Löwdin charge depends on its basis, and suits only a comparison of the two places.", "clean_core": {"period_ang": 7.7, "in_7.70_ang_of_line": {"rings_of_3_4_5_or_7_atoms": {"5": 3}, "atoms_without_their_four_usual_neighbours": {}}, "shortest_and_longest_bonds_ang": {"Si–Si": [2.31, 2.46]}, "least_and_greatest_bond_angle_deg": [90, 126]}, "at_the_core": {"ang_from_the_core's_middle": 2.0, "side": "level with its middle", "clean_site's_Voronoi_volume_percent_over_the_crystal's": 8.2, "clean_site's_neighbours": {"Si": 4}, "electron's_potential_energy_at_the_clean_site_over_the_far_atoms'_eV": -0.14, "nearest_atoms": "4 Si at 2.28–2.30 Å", "ang_off_its_site": 0.06, "host_atoms_that_moved_over_0.3_bonds": 0, "Lowdin_charge_e": 0.62, "moment_added_to_the_cell_muB": 2.0, "guest's_Hirshfeld_moment_muB": 1.52, "charge_correction_eV": 0.06, "atoms": ["Co 0.00 0.00 0.00", "Si 1.17 0.88 1.75", "Si -1.82 0.90 1.06", "Si 1.12 0.67 -1.89", "Si -0.28 -2.19 -0.65", "Si 0.87 -3.03 1.31", "Si -1.89 3.18 0.36", "Si 0.16 0.04 3.71", "Si 3.35 0.03 1.68", "Si 1.33 3.08 -1.83", "Si 3.34 -0.01 -2.13", "Si 0.19 -0.02 -3.98", "Si -3.94 0.03 0.65", "Si 0.29 3.99 0.11", "Si -0.20 -2.29 3.29", "Si 1.37 3.21 2.02", "Si -2.51 -3.05 -0.92", "Si 0.89 -3.15 -2.46", "Si -1.92 1.02 3.49", "Si 3.15 -2.34 1.46"]}, "in_the_perfect_crystal": {"nearest_atoms": "4 Si at 2.25–2.26 Å", "ang_off_its_site": 0.01, "host_atoms_that_moved_over_0.3_bonds": 0, "Lowdin_charge_e": 0.56, "moment_added_to_the_cell_muB": 2.0, "guest's_Hirshfeld_moment_muB": 1.36, "charge_correction_eV": 0.06, "atoms": ["Co 0.00 0.00 0.00", "Si -0.05 2.25 -0.09", "Si -2.14 -0.69 0.08", "Si 1.13 -0.69 -1.82", "Si 1.04 -0.83 1.82", "Si 1.12 -3.07 -1.89", "Si -2.20 -3.07 0.02", "Si 2.17 3.10 -0.03", "Si -1.11 3.10 1.86", "Si 3.28 -0.02 1.90", "Si -3.30 0.01 -1.87", "Si 0.00 -0.02 3.80", "Si 0.02 0.01 -3.80", "Si 1.12 -3.16 1.95", "Si 3.36 0.00 -1.95", "Si -3.37 0.00 1.94", "Si -1.12 3.17 -1.95"]}}, "notes_on_the_results": {"doubts": ["The main values are for the charge and the state that HSE06 prefers at the core. At that charge r²SCAN's own best binds by 0.13 eV more, and it may prefer another charge, so the methods agree more than they otherwise would."]}, "run_times": ["r²SCAN relaxation of the host alone in the dipole's cell, with a search for lower electronic states, in our DFT code (576 atoms): 293 s on 32 vCPUs (AMD EPYC).", "a search of a defect's sites and shapes, with the learned potential PET-OMat, 2 runs (576 atoms): 155 to 244 s each on 16 vCPUs (AMD EPYC, Intel Xeon).", "r²SCAN relaxation of the defect in the dipole's cell, with a search for lower electronic states, in our DFT code, 19 runs (576 atoms): 51 to 137 s each on one H100.", "relaxations with a learned potential, and not DFT, 8 runs (576 atoms): 4 to 12 s each on one shared H100.", "r²SCAN relaxation of the host after the guest has left, in the dipole's cell, with a search for lower electronic states, in our DFT code, 3 runs (576 atoms): 31 to 37 s each on one H100.", "HSE06 single point of the defect in the dipole's cell, with a search for lower electronic states, in our DFT code, 5 runs (576 atoms): 128 to 227 s each on one H100.", "HSE06 single point of the host alone in the dipole's cell, with a search for lower electronic states, in our DFT code (576 atoms): 46 s on one H100.", "r²SCAN relaxation of carriers that the clean core traps, in the dipole's cell, with a search for lower electronic states, in our DFT code, 2 runs (576 atoms): 335 to 360 s each on 32 vCPUs (AMD EPYC).", "dielectric-dependent r²SCAN hybrid single point of the defect in the dipole's cell, with a search for lower electronic states, in our DFT code, 2 runs (576 atoms): 193 to 229 s each on one H100.", "dielectric-dependent r²SCAN hybrid single point of the host alone in the dipole's cell, with a search for lower electronic states, in our DFT code (576 atoms): 57 s on one H200.", "r²SCAN relaxation of the host alone in the perfect supercell, with a search for lower electronic states, in our DFT code (576 atoms): 321 s on 32 vCPUs (AMD EPYC).", "r²SCAN relaxation of the defect in the perfect supercell, with a search for lower electronic states, in our DFT code, 10 runs (576 atoms): 704 to 1,953 s each on 32 vCPUs (AMD EPYC).", "HSE06 single point of the defect in the perfect supercell, with a search for lower electronic states, in our DFT code, 2 runs (576 atoms): 69 to 101 s each on one H100.", "HSE06 single point of the host alone in the perfect supercell, with a search for lower electronic states, in our DFT code (576 atoms): 47 s on one H100.", "HSE06 single point of the defect in the perfect supercell, with a search for lower electronic states, in our DFT code, 2 runs (576 atoms): 70 to 74 s each on one H200.", "dielectric-dependent r²SCAN hybrid single point of the defect in the perfect supercell, with a search for lower electronic states, in our DFT code (576 atoms): 81 s on one H200.", "dielectric-dependent r²SCAN hybrid single point of the host alone in the perfect supercell, with a search for lower electronic states, in our DFT code (576 atoms): 56 s on one H200."]}